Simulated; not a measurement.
{"formula": "RaSr2Mn2Si4O14", "space_group": "C2", "property": "band gap", "method": {"name": "HSE06, without phonons or spin–orbit coupling, but for the values that name the coupling", "program": "dft", "known_error": "In our tests on 44 magnetic insulators of 3d metals, HSE06 missed the measured gap, mostly an edge of absorption, by 0.7 eV on average, and was usually too wide."}, "notes": ["The least direct gap is taken within one spin.", "HSE06's band edges were sought on its k-mesh, at points where the ground state's bands lie at or near their edges, and where its own levels pointed to a narrower gap. So a place that symmetry doesn't fix is usually taken from those bands, and is only rough.", "Excitations within a partly filled d shell can absorb light far below this gap.", "That is with the moments along c, and is only an estimate, since a magnet's band edges may be other states in the two methods.", "Coordinates of k are in the reciprocal axes of the conventional cell.", "The remaining notes are on the crystal's structure and ground state.", "Nearly all the compounds of Ra from which the hull is built are copies of like elements' compounds, so a missing competing phase is likelier than usual.", "r²SCAN+U can choose the wrong magnetic order, or give one to a crystal that really has none."], "caution": "The crystal's structure or ground state is in some doubt; see the notes after the results.", "structure": {"cell": {"a": 14.767, "b": 7.817, "c": 5.181, "beta": 93.19}, "sites": [["Ra", "2a", 0, -0.0007, 0], ["Sr", "4c", 0.2032, 0.3218, 0.9811], ["Mn", "2a", 0, 0.5256, 0], ["Mn", "2b", 0, 0.3348, 0.5], ["Si", "4c", 0.1312, 0.6492, 0.4616], ["Si", "4c", 0.1756, 0.0272, 0.5116], ["O", "4c", 0.0593, 0.35, 0.1927], ["O", "4c", 0.0631, 0.6985, 0.2202], ["O", "4c", 0.0987, 0.1452, 0.6274], ["O", "4c", 0.0986, 0.5116, 0.6685], ["O", "4c", 0.1621, 0.8279, 0.6192], ["O", "4c", 0.1872, 0.0319, 0.2078], ["O", "4c", 0.2268, 0.5836, 0.3306]], "relaxed_in": "r²SCAN+U (U = 1.7 eV on Mn)", "starting_structure": "a guess, made by putting other elements into another crystal's structure, with its cell estimated from like compounds, by learned potentials and a fit to DFT's volumes"}, "values": {"band_gap_eV": 3.52, "gap_type": "indirect", "valence_top_at": "near k = (0, 0.56, 0.33)", "conduction_bottom_at": "zone-boundary point k = (0, 0, 0.5)", "least_direct_gap_eV": 3.55, "least_direct_gap_at": "zone-boundary point k = (0, 0, 0.5)", "band_gap_with_spin_orbit_eV": 3.51, "sizes_of_the_largest_moments_within_atomic_spheres_μB": {"Mn": 3.32}}, "ground_state": {"method": "r²SCAN+U", "program": "dft", "energy_above_hull_meV_per_atom": 0, "band_gap_eV": 2.03, "band_gap_with_spin_orbit_eV": 2.02, "magnetic_order": "ferromagnetic", "kind_of_order_is_decided_in_this_method": false}, "notes_on_the_results": {"notes": ["Both edges belong to the majority spin.", "The gap with spin–orbit coupling is HSE06's, less the 0.01 eV that the coupling takes from the gap in r²SCAN+U on this structure.", "The remaining notes are on the crystal's structure and ground state.", "The magnetic order is undecided, since the lowest states are too close to rank with confidence."]}, "run_times": {"this_property": ["HSE06 single point with band energies (23 atoms, 30 k-points, bands at 5 k-points, spin-polarised): 84 s on 32 vCPUs (Intel Xeon)."]}}